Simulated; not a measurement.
{"formula": "Ta4WMn", "space_group": "P4/mmm", "property": "relaxed structure and formation energy", "method": {"name": "r²SCAN", "program": "dft", "known_error": "On alloys and other crystals with few anions or none in our tests, it missed measured formation enthalpies by 0.05 eV per atom and volumes by 1.5% on average. Its competing phases and elements may have used any of our builds. Put on one zero, their energies agreed within 0.13 meV per atom in nine of ten, but about one magnetic run in fifty ended in another state."}, "notes": ["A learned potential took the relaxation's first steps, and DFT finished it. No distortion of lower symmetry was looked for, except any that an order of spins or orbitals brings, so the crystal may be unstable against one.", "The values with spin–orbit coupling rest on a further run, with no atom moved. All the others leave it out.", "The hull is built from a list of measured and predicted phases of these elements, in the same method. Most of those were relaxed by a learned potential and then loosely by DFT, which in a few left the potential's cell as it was.", "In our tests the cohesive energies of 22 transition metals missed by 0.4 eV per atom on average, and a compound carries its elements' errors in proportion.", "The states at the Fermi level are averaged over about 0.1 eV.", "A label such as Ta1 counts that element's sites, in the structure's order.", "The formation energy is relative to bcc Ta, bcc W and antiferromagnetic δ-Mn (lower in r²SCAN than its usual form).", "Our list of phases has no other structure of this formula, so none was compared."], "values": {"formation_energy_eV_per_atom": -0.058, "energy_above_hull_meV_per_atom": 29, "cohesive_energy_eV_per_atom": 7.23, "band_gap_eV": 0.0, "states_at_fermi_level_per_eV_per_atom": 0.66, "unenhanced_sommerfeld_coefficient_mJ_per_K2_per_mol_of_atoms": 1.55, "density_g_per_cm3": 16.27, "volume_Å3_per_atom": 16.37, "magnetic_order": "none", "formation_energy_with_spin_orbit_eV_per_atom": -0.064, "band_gap_with_spin_orbit_eV": 0.0, "states_at_fermi_level_with_spin_orbit_per_eV_per_atom": 0.62, "dimensions_of_bonding": 3, "is_polar": false, "nearest_neighbours_Å": {"Ta–Mn": 2.69, "Ta–W": 2.76}, "neighbours": {"Ta1": "4 Mn at 2.69 Å, 9 Ta (4 at 2.87, 1 at 2.97 and 4 at 3.17 Å) and 1 W at 3.41 Å", "Ta2": "4 W at 2.76 Å, 9 Ta (4 at 2.87, 4 at 3.17 and 1 at 3.22 Å) and 1 Mn at 3.29 Å", "W": "10 Ta (8 at 2.76 and 2 at 3.41 Å) and 4 W at 3.17 Å", "Mn": "10 Ta (8 at 2.69 and 2 at 3.29 Å) and 4 Mn at 3.17 Å"}, "lowest_mixture_of_other_formulas": [{"formula": "Ta3W", "space_group": "Immm", "share_of_atoms": 0.667, "formation_energy_eV_per_atom": -0.064, "structure_is_from": "Alexandria"}, {"formula": "TaMn", "space_group": "Pm-3m", "share_of_atoms": 0.333, "formation_energy_eV_per_atom": -0.131, "structure_is_by_analogy": true}], "energy_above_that_mixture_meV_per_atom": 29}, "structure": {"cell": {"a": 3.166, "c": 9.799}, "sites": [["Ta", "2g", 0, 0, 0.3485], ["Ta", "2h", 0.5, 0.5, 0.1645], ["W", "1a", 0, 0, 0], ["Mn", "1d", 0.5, 0.5, 0.5]], "relaxed_in": "r²SCAN", "before_relaxation": {"source": "a calculated one from the Alexandria database", "space_group": "P4/mmm", "cell": {"a": 3.185, "c": 9.837}, "sites": [["Ta", "2g", 0, 0, 0.348], ["Ta", "2h", 0.5, 0.5, 0.165], ["W", "1a", 0, 0, 0], ["Mn", "1d", 0.5, 0.5, 0.5]]}}, "notes_on_the_results": {"notes": ["The relaxed crystal is itself among the listed phases, one from Alexandria.", "No lower state came from starting with parallel or opposed spins."]}, "run_times": {"relaxation_and_ground_state": ["The learned potential PET-OMat, first guess at the structure, which DFT may not use (6 atoms): 11 s on 4 vCPUs (AMD EPYC).", "r²SCAN single point, 13 runs: from 7 s (6 atoms, 486 k-points, light settings) to 33 s (12 atoms, 196 k-points, spin-polarised, light settings) on 4 vCPUs (AMD EPYC), summing to 3.8 min.", "r²SCAN single point, 3 runs (spin-polarised, light settings): from 15 s (12 atoms, 256 k-points) to 31 s (24 atoms, 128 k-points) on 16 vCPUs (AMD EPYC), summing to 63 s.", "r²SCAN relaxation (6 atoms, 392 k-points, 5 steps): 14 s on 4 vCPUs (AMD EPYC).", "r²SCAN relaxation, 4 runs (spin-polarised, 8 steps): from 10 s (6 atoms, 324 k-points) to 27 s (12 atoms, 162 k-points) on 16 vCPUs (AMD EPYC), summing to 70 s.", "r²SCAN single point, 2 runs (6 atoms, spin-polarised, light settings): 34 s (400 k-points) and 37 s (392 k-points) on 4 vCPUs (AMD EPYC).", "r²SCAN single point with band energies (6 atoms, 486 k-points, bands at 207 k-points): 19 s on 4 vCPUs (AMD EPYC).", "r²SCAN single point with density of states (6 atoms, 243 k-points, 1,944-point k-mesh for the density of states): 12 s on 4 vCPUs (AMD EPYC).", "r²SCAN+SOC single point with density of states (6 atoms, 243 k-points, 1,944-point k-mesh for the density of states): 20 s on 16 vCPUs (AMD EPYC).", "Together these used 64 vCPU-minutes."]}}